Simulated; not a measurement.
{"formula": "Ba8PtP2", "space_group": "C2/m", "property": "electric field gradients and quadrupole couplings", "method": {"name": "r²SCAN", "program": "dft", "known_error": "In our tests on 74 crystals, none a known magnet or with a U, 83 quadrupole couplings lay typically 10% from the measured ones, but small ones can be far off, and in four salts with nearly degenerate d orbitals Fe's Mössbauer splittings were mostly 1.6 to 3 times too large."}, "notes": ["The gradients are for atoms at rest. Vzz is the tensor's principal value of largest size. A coupling is the size of eQVzz/h, for the isotope's tabulated quadrupole moment Q (Stone, IAEA, INDC(NDS)-0833, 2021). A site's number counts its element's sites in the structure's order.", "Spin–orbit coupling is left out, which can move the gradients at and beside Pt. In our tests it moved some heavy elements' by next to nothing, and Bi's in Bi₂Se₃ by over half.", "The remaining notes are on the crystal's structure and ground state.", "r²SCAN can give a metal moments that are too large, or that the real one lacks, and can choose the wrong order."], "caution": "Some of these results are doubtful; see the notes after them.", "structure": {"cell": {"a": 13.662, "b": 9.96, "c": 8.025, "beta": 108.08}, "sites": [["Ba", "4i", 0.143, 0, 0.7554], ["Ba", "4i", 0.4351, 0, 0.2624], ["Ba", "8j", 0.1471, 0.2069, 0.2574], ["Pt", "2a", 0, 0, 0], ["P", "4i", 0.3075, 0, 0.534]], "relaxed_in": "r²SCAN", "starting_structure": "a calculated one from the Alexandria database"}, "values": {"sites": {"Ba1": {"Vzz_1e21_V_per_m2": -16.0, "asymmetry": 0.09, "Vzz_axis": "along its bonds to P and Pt", "isotope": "137Ba", "quadrupole_coupling_size_MHz": 91.4, "highest_NQR_line_MHz": 45.7}, "Ba2": {"Vzz_1e21_V_per_m2": -9.92, "asymmetry": 0.4, "isotope": "137Ba", "quadrupole_coupling_size_MHz": 56.6, "highest_NQR_line_MHz": 29.0}, "Ba3": {"Vzz_1e21_V_per_m2": 10.9, "asymmetry": 0.43, "isotope": "137Ba", "quadrupole_coupling_size_MHz": 62.0, "highest_NQR_line_MHz": 32.0}, "Pt": {"Vzz_1e21_V_per_m2": null}, "P": {"Vzz_1e21_V_per_m2": -1.07, "asymmetry": 0.09}}}, "ground_state": {"method": "r²SCAN", "program": "dft", "energy_above_hull_meV_per_atom": 69, "magnetic_order": "ferromagnetic"}, "notes_on_the_results": {"notes": ["In 10²¹ V/m², Vzz comes out as +9.69 (asymmetry 0.38) at Pt. That isn't given as a value, since it's what is left of large parts that cancel, on which our codes have disagreed.", "At P, a coarser mesh of k-points may change the gradient by up to a quarter, or by 0.04 × 10²¹ V/m² where it is small.", "The gradients are those of the magnetic state, whose order, uneven filling of the orbitals or slight distortion can give a site a gradient or an asymmetry that the structure's symmetry forbids. Where it makes a site's atoms differ, the largest is given. Vzz runs from −16.0 to −14.8 at Ba1, from +10.2 to +10.9 at Ba3 and from −1.07 to −0.61 at P. An NQR line leaves out the hyperfine field of that order, which would split it.", "The remaining notes are on the crystal's structure and ground state.", "A distortion to a lower symmetry shifts atoms by up to 0.05 Å, which is averaged out in the structure that is given."]}, "run_times": {"this_property": ["r²SCAN single point with electric field gradients, 2 runs (11 atoms, spin-polarised): 6.7 min (175 k-points) and 19 min (384 k-points) on 16 vCPUs."]}}